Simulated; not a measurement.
{"formula": "Li2O", "space_group": "Fm-3m", "property": "relaxed structure and ground state", "method": {"name": "HSEsol", "program": "dft", "in_general": "The crystal is relaxed with density functional theory in a plane-wave PAW code, using HSEsol, a hybrid of PBEsol with a quarter of exact exchange at short range, with spin. DFT starts from a learned potential's guess (PET-MAD or PET-OMat) where that lies near the starting structure, and from the starting structure too where the guess goes far. A few collinear magnetic orders are tried wherever a moment survives, and the relaxation keeps the starting symmetry unless such an order lowers it. All this is at 0 K, for perfectly ordered crystals, without zero-point energy, spin–orbit coupling, a Hubbard U or long-range dispersion forces. Here r²SCAN relaxes each crystal first and searches its magnetic orders. HSEsol then relaxes it again on a coarser k-mesh, and its energy is corrected to the usual mesh by the change that r²SCAN shows between the two. In HSE06, where we tested it, that leaves an error of about 2 meV per atom in an insulator, and up to 20 in a metal. Where both functionals give a crystal no moments and a gap of over 0.15 eV, and r²SCAN shows that the coarser mesh displaces its structure, that is corrected in the same way.", "caveats": ["HSEsol keeps HSE06's screening length, which HSE06's authors chose partly by its agreement with 13 solids' measured band gaps, and this crystal may have been among them."]}, "structure": {"cell": {"a": 4.534}, "sites": [["Li", "8c", 0.25, 0.25, 0.25], ["O", "4a", 0, 0, 0]], "relaxed_in": "HSEsol", "starting_structure": "a measured one from the Crystallography Open Database", "before_relaxation": {"space_group": "Fm-3m", "cell": {"a": 4.614}, "sites": [["Li", "8c", 0.25, 0.25, 0.25], ["O", "4a", 0, 0, 0]]}}, "values": {"volume_Å3_per_atom": 7.77, "density_g_per_cm3": 2.13, "formation_energy_eV_per_atom": -1.931, "band_gap_eV": 6.58, "least_direct_gap_eV": 7.29, "magnetic_order": "none"}, "measured": ["Measured at an unlisted temperature: a = 4.614 Å (David et al., Journal of the American Chemical Society, 2007; COD 4121514). The relaxed volume is 5.1% smaller."], "notes_on_the_results": {"notes": ["Relaxed Li₂O: space group Fm-3m, 3 atoms in the primitive cell, 7.77 Å³ per atom, 2.13 g/cm³", "Neighbours: Li has 4 O at 1.96 Å [LiO₄ tetrahedron]. O has 8 Li at 1.96 Å [OLi₈ cube]. The shortest Li–Li distance is 2.27 Å.", "Formation energy: −1.931 eV per atom, from bcc Li (space group Im-3m) and O₂ molecules.", "Magnetism: no moments.", "r²SCAN had relaxed the crystal to 7.97 Å³ per atom.", "Band gap (HSEsol): 6.58 eV, indirect, from Γ to X. The least direct gap is 7.29 eV, at Γ. On this structure r²SCAN's gap is 5.82 eV, and its least direct gap is 6.41 eV."]}, "run_times": {"this_calculation": ["r²SCAN single point, 4 runs (3 atoms): from 1 s (12×12×12 k-mesh) to 2 s (5×5×5 k-mesh) on 4 vCPUs (Intel Xeon), summing to 7 s.", "r²SCAN relaxation (3 atoms, 7×7×7 k-mesh, 5 steps): 2 s on 4 vCPUs (Intel Xeon).", "HSEsol relaxation (3 atoms, 5×5×5 k-mesh, 4 steps): 30 s on 16 vCPUs (Intel Xeon).", "r²SCAN single point with band energies, 3 runs (3 atoms, 7×7×7 k-mesh): from 1 s (bands at 18 k-points) to 2 s (bands at 6 k-points) on 4 vCPUs (Intel Xeon), summing to 5 s.", "HSEsol single point with band energies (3 atoms, 6×6×6 k-mesh, bands at 1 k-point): 5 s on 16 vCPUs (AMD EPYC).", "Together these used 10 vCPU-minutes."]}}